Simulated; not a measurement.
{"formula": "CsKCl6", "space_group": "P2/m", "property": "band gap", "method": {"name": "HSE06, without phonons or spin–orbit coupling, but for the values that name the coupling", "program": "dft", "known_error": "In our tests on 150 semiconductors to which it gave 1 to 4 eV, HSE06 missed the measured gap by 0.3 eV on average, and was up to about 1 eV too narrow in ionic ones."}, "notes": ["HSE06's band edges were sought on its k-mesh, at points where the ground state's bands lie at or near their edges, and where its own levels pointed to a narrower gap. So a place that symmetry doesn't fix is usually taken from those bands, and is only rough.", "Coordinates of k are in the reciprocal axes of the conventional cell.", "The remaining notes are on the crystal's structure and ground state.", "DFT overbinds the Cl₃⁻ ion. In our test of the free ion, Cl⁻ and Cl₂ bind by 1.07 eV in CCSD(T), but by 1.50 in r²SCAN and 1.29 in HSE06. So a crystal that holds it can seem more stable than it is, by about that difference for each ion. In our tests on three salts of Br₃⁻ and I₃⁻, which are measured from the solid halogens, r²SCAN and HSE06 differed by under 0.1 eV, against 0.6 to 0.7 for those of F₃⁻."], "values": {"band_gap_eV": 3.64, "gap_type": "indirect", "valence_top_at": "zone-boundary point k = (0.5, 0.5, 0)", "conduction_bottom_at": "near k = (0.12, 0, 0.33)", "least_direct_gap_eV": 3.73, "least_direct_gap_at": "near k = (0.26, 0.17, 0.11)", "band_gap_with_spin_orbit_eV": 3.64}, "structure": {"cell": {"a": 5.051, "b": 5.907, "c": 7.843, "beta": 103.8}, "sites": [["Cs", "1a", 0, 0, 0], ["K", "1h", 0.5, 0.5, 0.5], ["Cl", "1c", 0, 0, 0.5], ["Cl", "1e", 0.5, 0.5, 0], ["Cl", "2m", 0.4175, 0, 0.6949], ["Cl", "2n", 0.1028, 0.5, 0.7816]], "relaxed_in": "r²SCAN+rVV10", "starting_structure": "a calculated one from the Open Quantum Materials Database"}, "ground_state": {"method": "r²SCAN+rVV10", "program": "dft", "energy_above_hull_meV_per_atom": 25, "band_gap_eV": 2.58, "magnetic_order": "none"}, "notes_on_the_results": {"notes": ["Spin–orbit coupling doesn't change the gap in r²SCAN on this structure, and so is taken not to change HSE06's.", "The remaining notes are on the crystal's structure and ground state.", "The crystal's relaxation began in space group P-1 with 8 atoms in the primitive cell, and ended within 0.03 Å of the higher symmetry of space group P2/m."]}, "run_times": {"this_property": ["HSE06 single point with band energies (8 atoms, 40 k-points, bands at 7 k-points): 21 s on 16 vCPUs (Intel Xeon).", "r²SCAN single point (8 atoms, 40 k-points): 7 s on 4 vCPUs (Intel Xeon).", "r²SCAN single point (8 atoms, 192 k-points): 8 s on 16 vCPUs (Intel Xeon).", "r²SCAN single point with band energies (8 atoms, 40 k-points, bands at 156 k-points): 7 s on 16 vCPUs (Intel Xeon).", "r²SCAN single point with band energies, 2 runs (8 atoms, 40 k-points): 21 s (bands at 82 k-points) and 24 s (bands at 75 k-points) on 4 vCPUs (Intel Xeon).", "r²SCAN+SOC single point with band energies (8 atoms, 40 k-points, with a search for the band edges over many further k-points): 12 s on 16 vCPUs (Intel Xeon).", "Together these used 16 vCPU-minutes.", "Of these, the runs added for a study of the band edges with spin–orbit coupling (methods run: r²SCAN, r²SCAN+SOC) used 11 vCPU-minutes.", "A calculation may also rest on runs that weren't added for it."]}}